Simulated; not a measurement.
{"formula": "Y2Cu7Al12", "space_group": "P-3", "property": "relaxed structure and formation energy", "method": {"name": "r²SCAN", "program": "dft", "known_error": "On alloys and other crystals with few anions or none in our tests, it missed measured formation enthalpies by 0.05 eV per atom and volumes by 1.5% on average. Its competing phases and elements may have used any of our builds. Put on one zero, their energies agreed within 0.13 meV per atom in nine of ten, but about one magnetic run in fifty ended in another state."}, "notes": ["A learned potential took the relaxation's first steps, and DFT finished it. No distortion of lower symmetry was looked for, except any that an order of spins or orbitals brings, so the crystal may be unstable against one.", "The hull is built from a list of measured and predicted phases of these elements, in the same method. Most of those were relaxed by a learned potential and then loosely by DFT, which in a few left the potential's cell as it was.", "In our tests the cohesive energies of 22 transition metals missed by 0.4 eV per atom on average, and a compound carries its elements' errors in proportion.", "The states at the Fermi level are averaged over about 0.1 eV.", "A label such as Cu1 counts that element's sites, in the structure's order.", "The formation energy is relative to hcp Y (ferromagnetic in r²SCAN, unlike the real metal; the moments lower that metal by about 40 meV per Y atom), fcc Cu and fcc Al.", "Our list of phases has no other structure of this formula, so none was compared."], "values": {"formation_energy_eV_per_atom": -0.317, "energy_above_hull_meV_per_atom": 64, "cohesive_energy_eV_per_atom": 4.06, "band_gap_eV": 0.0, "states_at_fermi_level_per_eV_per_atom": 0.3, "unenhanced_sommerfeld_coefficient_mJ_per_K2_per_mol_of_atoms": 0.7, "density_g_per_cm3": 4.7, "volume_Å3_per_atom": 15.93, "magnetic_order": "none", "dimensions_of_bonding": 3, "is_polar": false, "nearest_neighbours_Å": {"Cu–Al": 2.47, "Y–Cu": 3.04}, "neighbours": {"Y": "6 Cu (3 at 3.04 and 3 at 3.07 Å) and 12 Al at 3.23 to 3.46 Å", "Cu1": "6 Al at 2.48 Å", "Cu2": "7 Al at 2.47 to 2.54 Å and 2 Y at 3.04 and 3.07 Å", "Al1": "4 Cu at 2.47 to 2.54 Å, 5 Al at 2.77 to 2.86 Å and 3 Y (1 at 3.23, 1 at 3.28 and 1 at 3.42 Å)", "Al2": "4 Cu (2 at 2.48 and 2 at 2.54 Å), 7 Al at 2.77 to 3.05 Å and 1 Y at 3.46 Å"}, "shortest_distances_of_other_pairs_Å": {"Cu–Cu": 3.78, "Y–Y": 3.91}, "lowest_mixture_of_other_formulas": [{"formula": "YCu5Al7", "space_group": "Imm2", "share_of_atoms": 0.757, "formation_energy_eV_per_atom": -0.376, "structure_is_from": "the Materials Project"}, {"formula": "YCu4Al8", "space_group": "I4/mmm", "share_of_atoms": 0.138, "formation_energy_eV_per_atom": -0.339, "structure_is_from": "the Materials Project"}, {"formula": "YAl3", "space_group": "P6_3/mmc", "share_of_atoms": 0.106, "formation_energy_eV_per_atom": -0.468, "structure_is_from": "the Materials Project"}], "energy_above_that_mixture_meV_per_atom": 64}, "structure": {"cell": {"a": 9.94, "c": 3.908}, "sites": [["Y", "2d", "1/3", "2/3", 0.2386], ["Cu", "1a", 0, 0, 0], ["Cu", "6g", 0.1214, 0.412, 0.743], ["Al", "6g", 0.05, 0.6166, 0.7479], ["Al", "6g", 0.1149, 0.8493, 0.2428]], "relaxed_in": "r²SCAN", "before_relaxation": {"source": "a calculated one from the Alexandria database", "space_group": "P-3", "cell": {"a": 10.02, "c": 3.933}, "sites": [["Y", "2d", "1/3", "2/3", 0.2385], ["Cu", "1a", 0, 0, 0], ["Cu", "6g", 0.1224, 0.4125, 0.7441], ["Al", "6g", 0.05, 0.6159, 0.7485], ["Al", "6g", 0.1142, 0.8489, 0.2456]]}}, "notes_on_the_results": {"notes": ["No lower state came from starting with parallel spins."]}, "run_times": {"relaxation_and_ground_state": ["The learned potential PET-MAD, first guess at the structure, which DFT may not use (21 atoms): 8 s on 4 vCPUs (AMD EPYC).", "r²SCAN single point, 2 runs (21 atoms): 23 s (96 k-points, light settings) and 46 s (36 k-points, spin-polarised) on 4 vCPUs (Intel Xeon).", "r²SCAN single point, 3 runs (21 atoms): from 9 s to 16 s (both of those: 96 k-points, spin-polarised, light settings) on 16 vCPUs, summing to 34 s.", "r²SCAN relaxation (21 atoms, 144 k-points, 5 steps): 11 s on 16 vCPUs (AMD EPYC).", "r²SCAN single point with band energies (21 atoms, 160 k-points, bands at 116 k-points): 33 s on 16 vCPUs (Intel Xeon).", "Together these used 26 vCPU-minutes."]}}